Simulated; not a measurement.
{"film": "porous organosilicate glass (SiCOH) with two methyl groups to three Si", "guest": "Ga", "method": "Plane-wave PAW DFT in our DFT code, at Γ, in fixed periodic cells with one added atom of the guest. Many starts were proposed by a learned potential, and r²SCAN found every structure here, with a cutoff of 330 eV, coarse grids and a held total spin. Energies are single points at those structures, with a free spin and the program's search for lower electronic states, in r²SCAN, r²SCAN+rVV10 and PBEsol at 570 eV, and in HSE06 and DD-PBE0 at 510 eV. (The cutoffs are smooth, and the program's warnings quote their upper ends, 10% higher.) Another method may prefer another site, spin or path than r²SCAN's. DD-PBE0 is PBE0 with 1/ε∞ of exact exchange, here 0.54. A full shell with a wide gap was tested for a magnetic state only in r²SCAN. There is no spin–orbit coupling, and no thermal or zero-point term. A cell's highest filled and lowest empty Kohn–Sham levels are given where they lie at the guest, shifted for its images, which can put them outside the gap.", "cells": "The film is modelled by 5 periodic cells, with no surface, which were chosen from 12 for a low energy and a wide gap. Each was built from chosen groups, with no dangling bond, by Wooten, Winer and Weaire's bond switching on our own rough springs, at a chosen 1.12 g/cm³ and around a pore about 1 nm wide, so its chemistry is assumed, and a deposited film has more defects. The learned potential PET-MAD-S 1.6 then relaxed each, with or without a brief anneal, and kept whichever of 50 or more local disturbances lowered it, and r²SCAN+rVV10 relaxed it to zero stress. This record uses 3 of them.", "check_against_measurements": "We found no measured energy of solution or charge level to check these against. Ten ions' bonds in silica, two silicate glasses and As₂Se₃ were a mean of 3.7% from those in X-ray absorption, and mostly too long, which missed our mark of 3%. The measured ions have compensating charges nearby, which these lack, and six are in a glass of another composition.", "known_errors": "Cells scatter by a median 0.14 eV, and in 10 trials another seed's first search moved the stablest energy by a mean of 0.15 eV (each about 6% of a typical one), and at worst by 0.65 eV. In cells four times as large, 9 energies at charge +1 moved by a mean of 0.02 eV (about 1%), 16 at +2 by 0.10 eV (2%), and 10 at higher charges by 0.25 eV (5%), and at worst by 0.53 eV. About a tenth of charged sites have a potential that is centred away from the guest, and can be further off. VASP's r²SCAN, at the same structures, differed from 21 energies of solution by a mean of 0.04 eV (1.5%). A search twice as hard found a site over 0.1 eV lower for 16 of 81 charges, and ended that much higher for 3. Real films have rarer and deeper sites, and other defects, than a few small cells do, and their density may differ.", "film_alone": {"atoms_in_a_cell": {"Si": 27, "C": 18, "O": 45, "H": 54}, "density_g_per_cm3": 1.29, "r²SCAN_permittivity_at_Γ_as_a_median_of_three_cells": {"static": 2.59, "optical": 1.85}, "gap_at_Γ_eV": {"r²SCAN": 6.39, "r²SCAN+rVV10": 6.26, "PBEsol": 5.65, "HSE06": 7.02, "DD-PBE0": 10.24}}, "definitions": "An energy of solution is that of moving one atom from its own crystal (orthorhombic (α) Ga, relaxed in each semilocal method on a dense mesh), or from the vacuum, to the lowest site found in a cell. Any electrons go to or from the middle of that method's gap. A real contact sets another Fermi level, and each eV higher adds the charge × 1 eV, so a negative energy needn't mean that the metal dissolves. A charge is the whole cell's, and needn't be the guest's oxidation state. Its images are corrected by Kumagai and Oba's scheme. Charges from 0 to +2 were tried. A learned potential relaxed over 100 starts in a cell, in its voids and its bonds, and at each charge r²SCAN relaxed the lowest few and some others. The guest replaces no atom, so a slow reaction with the film could end lower. A charge has values only if r²SCAN leaves no loose electron, hole or spin in the film in at least half of the cells, though the film's own bonds may take up or give a pair of electrons. A level under 0 or over the gap lies in a band. Two of the film's atoms count as bonded up to 0.33 Å over their covalent radii's sum, unless both are Si, Ge, B or P and they share two or more N, O or C neighbours. A bond is listed as broken or made only if their distance also changes by over 0.5 Å, and a metal's contacts with metals, Si or Ge aren't listed.", "stablest_charge_at_mid-gap": {"r²SCAN": "+1", "r²SCAN+rVV10": "+1", "PBEsol": "+1", "HSE06": "+1", "DD-PBE0": "+1"}, "its_mean_energy_of_solution_eV": {"from_its_crystal": {"r²SCAN": 1.5, "r²SCAN+rVV10": 1.44, "PBEsol": 1.38}, "from_the_free_atom": {"r²SCAN": -1.34, "r²SCAN+rVV10": -1.6, "PBEsol": -1.68, "HSE06": -1.63, "DD-PBE0": -2.03}}, "references'_moments_μB": {"the_free_atom": 1.0}, "mean_charge_levels_over_the_valence_edge_eV": {"r²SCAN": {"+2/+1": -0.45, "+1/0": 4.15}, "r²SCAN+rVV10": {"+2/+1": -0.39, "+1/0": 4.14}, "PBEsol": {"+2/+1": -0.74, "+1/0": 4.06}, "HSE06": {"+2/+1": 0.08, "+1/0": 4.91}, "DD-PBE0": {"+2/+1": 2.32, "+1/0": 6.96}}, "methods_agree_on": {"the_stablest_charge": true, "the_sign_from_its_crystal": true, "the_sign_from_the_free_atom": true}, "by_charge": {"0": {"mean_from_its_crystal_eV": {"r²SCAN": 2.46, "r²SCAN+rVV10": 2.45, "PBEsol": 2.62}, "mean_from_the_free_atom_eV": {"r²SCAN": -0.38, "r²SCAN+rVV10": -0.58, "PBEsol": -0.45, "HSE06": -0.23, "DD-PBE0": -0.19}, "r²SCAN_lowest_sites": {"cell 1": {"from_its_crystal_eV": 2.44, "film's_bonds_changed": "none", "neighbours_Å": "none (the nearest is O at 2.68)", "guest's_Bader_charge_e": 0.1, "cell's_moment_μB": 1.0, "guest's_Hirshfeld_moment_μB": 0.71, "highest_filled_level": {"over_the_film's_valence_edge_eV": 4.72, "share_on_the_guest": 0.63}, "lowest_empty_level": {"over_the_film's_valence_edge_eV": 5.76, "share_on_the_guest": 0.6}, "atoms_within_3.6_Å_of_the_guest_xyz": "O 1.72 0.38 -2.01; H -1.50 -1.42 2.08; H -1.58 0.25 2.67; O -3.08 0.55 -0.28; H -2.31 -2.21 -0.29; H 3.13 0.32 0.80; O -0.57 0.69 -3.17; C -1.57 -0.80 2.98; Si 0.91 0.04 -3.39; O -1.91 2.43 -1.71"}, "cell 2": {"from_its_crystal_eV": 2.43, "film's_bonds_changed": "none", "neighbours_Å": "none (the nearest is O at 2.90)", "guest's_Bader_charge_e": 0.11, "cell's_moment_μB": 1.0, "guest's_Hirshfeld_moment_μB": 0.72, "highest_filled_level": {"over_the_film's_valence_edge_eV": 4.75, "share_on_the_guest": 0.64}, "lowest_empty_level": {"over_the_film's_valence_edge_eV": 5.78, "share_on_the_guest": 0.68}, "atoms_within_3.6_Å_of_the_guest_xyz": "O -1.06 2.61 -0.68; O -2.77 0.68 -0.72; H 2.11 -0.16 -2.72; H -1.45 -1.13 -2.96; Si -2.39 2.08 -1.46; H -0.87 1.86 2.94"}, "cell 3": {"from_its_crystal_eV": 2.5, "film's_bonds_changed": "none", "neighbours_Å": "none (the nearest is O at 2.69)", "guest's_Bader_charge_e": 0.08, "cell's_moment_μB": 1.0, "guest's_Hirshfeld_moment_μB": 0.76, "highest_filled_level": {"over_the_film's_valence_edge_eV": 4.97, "share_on_the_guest": 0.69}, "lowest_empty_level": {"over_the_film's_valence_edge_eV": 5.98, "share_on_the_guest": 0.66}, "atoms_within_3.6_Å_of_the_guest_xyz": "O -0.50 2.11 1.59; O -2.67 0.87 0.97; O 2.02 2.25 1.20; H 2.51 -1.72 1.44; Si -2.09 2.07 1.89; Si 0.72 3.19 1.46"}}}, "+1": {"mean_from_its_crystal_eV": {"r²SCAN": 1.5, "r²SCAN+rVV10": 1.44, "PBEsol": 1.38}, "mean_from_the_free_atom_eV": {"r²SCAN": -1.34, "r²SCAN+rVV10": -1.6, "PBEsol": -1.68, "HSE06": -1.63, "DD-PBE0": -2.03}, "r²SCAN_lowest_sites": {"cell 1": {"from_its_crystal_eV": 1.41, "charge_correction_in_that_eV": 0.5, "film's_bonds_changed": "none", "neighbours_Å": "O 2.23, O 2.46", "guest's_Bader_charge_e": 0.83, "cell's_moment_μB": 0, "lowest_empty_level": {"over_the_film's_valence_edge_eV": 4.16, "share_on_the_guest": 0.57}, "atoms_within_3.6_Å_of_the_guest_xyz": "O 0.77 -2.02 0.53; O -1.31 -1.31 1.63; O 2.26 0.74 1.12; H -0.43 2.06 2.04; H 0.96 -0.10 -2.94; Si -0.18 -2.50 1.82; O 3.10 -1.24 -0.35; Si 2.23 -2.56 -0.05; Si 2.00 2.30 1.61; C 0.45 2.37 2.59"}, "cell 2": {"from_its_crystal_eV": 1.49, "charge_correction_in_that_eV": 0.5, "film's_bonds_changed": "none", "neighbours_Å": "O 2.41, O 2.45", "guest's_Bader_charge_e": 0.84, "cell's_moment_μB": 0, "highest_filled_level": {"over_the_film's_valence_edge_eV": -1.06, "share_on_the_guest": 0.45}, "lowest_empty_level": {"over_the_film's_valence_edge_eV": 4.27, "share_on_the_guest": 0.61}, "atoms_within_3.6_Å_of_the_guest_xyz": "O 1.02 2.12 -0.56; O 2.18 0.52 0.98; O -1.19 1.67 1.45; O 2.06 -1.99 0.46; O -2.99 0.78 -0.15; Si -2.30 2.13 0.34; Si 2.41 2.01 0.34; H 0.30 -2.32 -2.13; Si 2.65 -0.96 1.56; H 1.61 -1.18 -2.52; O -1.48 2.77 -0.89; C 1.38 -2.23 -2.31; Si 0.03 3.32 -1.09; O 0.16 0.71 3.44"}, "cell 3": {"from_its_crystal_eV": 1.59, "charge_correction_in_that_eV": 0.53, "film's_bonds_changed": "none", "neighbours_Å": "O 2.25, O 2.26", "guest's_Bader_charge_e": 0.83, "cell's_moment_μB": 0, "lowest_empty_level": {"over_the_film's_valence_edge_eV": 3.53, "share_on_the_guest": 0.7}, "atoms_within_3.6_Å_of_the_guest_xyz": "O -0.34 2.00 -0.97; O -0.52 1.65 1.44; Si -0.64 2.93 0.38; O 0.80 0.78 -2.91; H 3.15 -0.16 0.15; O -0.20 -0.16 3.21; Si 0.19 2.23 -2.54; Si -0.83 1.31 3.03; H 0.92 -2.22 -2.42"}}}, "+2": {"mean_from_its_crystal_eV": {"r²SCAN": 5.14, "r²SCAN+rVV10": 4.95, "PBEsol": 4.95}, "mean_from_the_free_atom_eV": {"r²SCAN": 2.31, "r²SCAN+rVV10": 1.92, "PBEsol": 1.89, "HSE06": 1.8, "DD-PBE0": 0.77}, "r²SCAN_lowest_sites": {"cell 1": {"from_its_crystal_eV": 5.12, "charge_correction_in_that_eV": 2.14, "film's_bonds_changed": "none", "neighbours_Å": "O 2.00, O 2.02, O 2.06", "guest's_Bader_charge_e": 1.42, "cell's_moment_μB": 1.0, "guest's_Hirshfeld_moment_μB": 0.6, "highest_filled_level": {"over_the_film's_valence_edge_eV": -1.62, "share_on_the_guest": 0.49}, "lowest_empty_level": {"over_the_film's_valence_edge_eV": 0.11, "share_on_the_guest": 0.55}, "atoms_within_3.6_Å_of_the_guest_xyz": "O -1.63 0.78 0.84; O -0.66 -1.12 -1.55; O 0.12 -1.62 1.26; O 1.61 -1.86 -0.75; H 0.48 2.30 -1.23; O 0.14 1.37 2.56; Si 1.57 -2.38 0.80; Si 0.61 -2.18 -2.01; Si -1.39 0.89 2.55; H 0.18 1.45 -2.78; O -2.90 0.14 -1.34; Si -2.34 -1.28 -1.89; Si -3.15 0.92 0.05; O 2.60 0.88 1.93; C 0.58 2.35 -2.32; Si -1.06 -2.08 2.43; O -1.52 -0.65 3.05"}, "cell 2": {"from_its_crystal_eV": 4.98, "charge_correction_in_that_eV": 2.0, "film's_bonds_changed": {"broken": {"Si–C": 1}, "made": {"Si–O": 1}}, "neighbours_Å": "C 1.99, O 2.10, O 2.23", "guest's_Bader_charge_e": 1.06, "cell's_moment_μB": 1.0, "guest's_Hirshfeld_moment_μB": 0.6, "highest_filled_level": {"over_the_film's_valence_edge_eV": -0.68, "share_on_the_guest": 0.54}, "lowest_empty_level": {"over_the_film's_valence_edge_eV": 1.28, "share_on_the_guest": 0.54}, "atoms_within_3.6_Å_of_the_guest_xyz": "C 1.74 -0.86 -0.44; O -0.04 1.75 -1.17; O 0.59 1.79 1.20; H 2.52 -0.13 -0.23; H 1.71 -1.10 -1.51; H 1.87 -1.77 0.14; Si 0.26 2.91 0.00; O -1.31 0.54 -3.05; Si -0.59 1.96 -2.75; H -2.68 -0.74 2.03; O 1.48 0.31 3.13; Si 1.37 1.85 2.66; O 0.09 -1.91 3.01"}, "cell 3": {"from_its_crystal_eV": 5.33, "charge_correction_in_that_eV": 2.02, "film's_bonds_changed": "none", "neighbours_Å": "O 1.98, O 1.99, O 1.99", "guest's_Bader_charge_e": 1.39, "cell's_moment_μB": 1.0, "guest's_Hirshfeld_moment_μB": 0.64, "highest_filled_level": {"over_the_film's_valence_edge_eV": -1.92, "share_on_the_guest": 0.55}, "lowest_empty_level": {"over_the_film's_valence_edge_eV": -0.06, "share_on_the_guest": 0.58}, "atoms_within_3.6_Å_of_the_guest_xyz": "O -1.12 0.08 1.63; O 1.65 0.71 0.85; O -0.58 1.44 -1.25; O 0.88 -1.34 2.24; H 1.77 -0.41 -2.31; Si -0.71 -1.31 2.55; Si 0.77 1.87 -2.24; Si 2.11 -0.26 2.22; O -2.66 1.61 0.30; Si -2.17 1.42 1.83; O 1.77 2.46 -1.11; Si -2.16 2.18 -1.13; Si 2.68 1.90 0.11; C 1.44 0.35 -3.02; O -1.40 -2.53 1.82"}}}}, "run_times": ["the guest's starting places, by geometry alone, 3 runs: 16 to 59 s each on 4 vCPUs (Intel Xeon).", "relaxations with a learned potential, and not DFT, 18 runs (145 atoms): 6 to 88 s each on one shared H100.", "relaxations at each charge, in r²SCAN at the searches' cutoff, in our DFT code, 3 runs (145 atoms): 1,855 to 2,061 s each on 8 vCPUs (AMD EPYC).", "single points in r²SCAN, then r²SCAN+rVV10, then PBEsol, with the search for lower states, in our DFT code, 12 runs (144 to 145 atoms): 53 to 391 s each on 8 vCPUs (AMD EPYC, Intel Xeon).", "single points in HSE06, then DD-PBE0, with the search for lower states, in our DFT code, 3 runs (144 atoms): 16 to 21 s each on one H200.", "single points in HSE06, then DD-PBE0, with the search for lower states, in our DFT code, 6 runs (145 atoms): 17 to 49 s each on one H100.", "relaxations of the film with the guest taken out, in r²SCAN at the searches' cutoff, in our DFT code, 3 runs (144 atoms): 257 to 335 s each on 4 vCPUs (AMD EPYC, Intel Xeon).", "single points in r²SCAN, with the search for lower states, in our DFT code (144 atoms): 71 s on 8 vCPUs (Intel Xeon).", "single points in HSE06, then DD-PBE0, with the search for lower states, in our DFT code, 3 runs (145 atoms): 513 to 650 s each on 16 vCPUs (AMD EPYC, Intel Xeon).", "the free atom in r²SCAN, in our DFT code (1 atoms): 166 s on 8 vCPUs (AMD EPYC).", "the free atom in r²SCAN+rVV10, in our DFT code (1 atoms): 173 s on 8 vCPUs (AMD EPYC).", "the free atom in PBEsol, in our DFT code (1 atoms): 154 s on 8 vCPUs (AMD EPYC).", "the free atom in HSE06, in our DFT code (1 atoms): 164 s on 8 vCPUs (AMD EPYC).", "the free atom in DD-PBE0, in our DFT code (1 atoms): 459 s on 8 vCPUs (AMD EPYC 9755).", "the guest's own crystal, relaxed in r²SCAN, in our DFT code (4 atoms): 36 s on 8 vCPUs (AMD EPYC).", "the guest's own crystal, relaxed in r²SCAN+rVV10, in our DFT code (4 atoms): 31 s on 8 vCPUs (AMD EPYC).", "the guest's own crystal, relaxed in PBEsol, in our DFT code (4 atoms): 22 s on 8 vCPUs (AMD EPYC)."]}